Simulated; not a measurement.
{"material": "amorphous Al₀.₉B₀.₁O₁.₅ on Si", "family": "amorphous insulators on silicon, germanium and other cubic channels", "design": {"channel": "Si", "host": "Al", "guest": "B", "share": 0.1, "nitrogen": 0}, "what": "band alignment of amorphous Al₀.₉B₀.₁O₁.₅ and Si(001), as the mean of 10 stacks", "method": "A stack is periodic, with two abrupt interfaces on Si(001), and has no native oxide, interlayer or hydrogen. No fixed charge is added. The insulator has just enough extra anions to take the electrons of the faces' cut bonds. The insulator was melted and quenched between the faces by the learned potential PET-MAD, with every mass set to 25 u, under restraints that keep the channel whole, its back bonds free of anions, the anions apart and the film unpolarised. Then r²SCAN relaxed it for up to about eight steps at one k-point, with the channel's inner planes held, and lined up the two sides by the potentials at their atoms. The insulator's edges are medians over 6 cells of the glass alone, which PET-MAD quenched and r²SCAN relaxed. They are from PBE0 with 1/ε∞ of exact exchange, in one snapshot of PET-MAD's zero-point and 300 K vibrations. The channel's edges are HSE06's at r²SCAN's lattice, with the valence edge raised as spin–orbit coupling raises r²SCAN's. The code is our DFT code, but for the channel's lattice and spin–orbit shift and the glass's ε∞, which are VASP's. VASP is version 6.6.1, in our patched build r9 for the channel, and our patched build r10 for the permittivity. Stacks and cells of the glass are tested by their structures, with limits of our own, and those that fail are left out of the means. A stack fails if no chain of bonds leads through its insulator, if it holds a molecule of N₂, or if it partly crystallised. A cell of the glass fails for either of the last two reasons, and also counts as partly crystallised if neighbouring cations' bond-order vectors q₆ overlap by over 0.5 on average. One with a bond between two anions is also run in r²SCAN on 2×2×2 k-points, and fails unless it has a gap of at least 0.5 eV there. Any that fail several tests are counted under only one. The method's own check against measurements was made without these tests. In 1 of the 6 cells of the glass that count, the relaxation stopped with a force of over 0.1 eV/Å left. The largest is 0.22 eV/Å. PET-MAD gives forces in two ways, as the gradient of its energy and by a quicker direct prediction, which needn't agree with it. The glass alone was quenched with the gradient. The stacks, and the glasses in the method's own check against measurements, were quenched with the direct forces. On average, the middles of the stacks' films are 93% as dense as the glass. The optical permittivity is from r²SCAN in VASP.", "check_against_measurements": {"summary": "This method failed its check, against internal photoemission from one group on 12 channels and photoemission from seven groups on silicon. Between channels, a change in the insulator's conduction edge over the channel's valence edge was 0.68 eV off (root mean square), where 0.5 was allowed and predicting no change gives 0.70. A change of insulator was 0.69 eV off for electrons, against 0.64, and 0.87 for holes, against 0.92. Without silica, both were about twice as far off as predicting no change. Against internal photoemission, the conduction edges of insulators other than silica lay 0.5 eV too low on silicon, on average, and 0.5 eV too high on germanium. Barriers for holes were 0.7 eV too high on average, and Al₂O₃'s and HfO₂'s on silicon 0.9 to 2.3 eV too high. Nine of the alloy channels weren't compared, SiGe among them. The channel's gap, which the barrier for electrons subtracts, is unchecked, as are the density, the permittivity and the bonds.", "properties": {}}, "caveats": ["The potential feels no long-range field, and it sets where the ions near the interface end up, and so the interface's dipole. Melting eight pairs again in r²SCAN moved their mean barriers by up to 0.7 eV, and the standard errors leave that out.", "A stack has a gap if r²SCAN gives it over 0.3 eV at its one k-point. The others are averaged in, and the mean is unsound if they are the majority.", "By our own rule, a cell is partly crystallised if its cations' strongest Bragg peak is over half a perfect crystal's. Glassy ones have 0.15 to 0.4 of it, and some lie between.", "The hybrid's gaps of these glasses can miss those of real films by about 2 eV either way. Silica's is 9.9 eV against a measured 8.9 (Afanas'ev and Stesmans, 2000)."], "why_null": "On silicon, melts by this potential put the conduction edges of Al₂O₃, AlN and ZrO₂ 0.9 to 1.7 eV below those from internal photoemission, so such melts' barriers are left null where the cations are mostly Al or mostly Zr.", "against_photoemission": "This very pair wasn't compared. In the check's Al₂O₃ on Si, the insulator's conduction edge over the channel's valence edge is 1.37 eV below the median of 4 series of measurements (whose values span 0.6 eV), and the barrier for holes is 1.87 eV above the median of 6 series of measurements (whose values span 1.0 eV). This design may miss by another amount.", "percent_of_stacks_with_a_gap": 100.0, "channel_gap_ev": 1.117, "values": {"electron_barrier_ev": null, "hole_barrier_ev": null, "insulator_gap_ev": 7.25, "density_g_cm3": 2.873, "optical_permittivity": 2.635}, "standard_errors_of_sampling": {"electron_barrier_ev": null, "hole_barrier_ev": null, "insulator_gap_ev": 0.145, "density_g_cm3": 0.04, "optical_permittivity": 0.028}, "standard_deviation_between_stacks_ev": 0.672, "with_the_glass_edges_from": {"r2scan": {"electron_barrier_ev": null, "hole_barrier_ev": null}, "hse06": {"electron_barrier_ev": null, "hole_barrier_ev": null}, "dielectric_dependent_pbe0_at_rest": {"electron_barrier_ev": null, "hole_barrier_ev": null}}, "tests_of_the_structures": {"stacks": {"calculated": 10, "passed": 10}, "cells_of_the_glass": {"calculated": 6, "passed": 6}}, "definitions": "The barrier for holes is the channel's valence edge less the insulator's, and that for electrons is the insulator's conduction edge less the channel's. By our own rule, the glass's valence edge passes over one filled level for every 20 anions, which in oxides usually puts it 0.2 to 0.7 eV under the highest, and with nitrogen can put it further. Its conduction edge passes over up to as many empty levels that are spread over fewer than ten atoms.", "run_times": ["r²SCAN and HSE06 on the channel's crystal in our DFT code (8 atoms): 26 s on 16 vCPUs (Intel Xeon).", "melt and quench of the insulator on the channel with PET-MAD, 10 runs (239 atoms): 519 to 1,408 s each on 16 vCPUs (AMD EPYC, Intel Xeon).", "r²SCAN relaxation of the stack in our DFT code, 10 runs (239 atoms): 69 to 215 s each on 16 vCPUs (AMD EPYC, Intel Xeon).", "melt, quench and vibrations of the glass with PET-MAD, on its energy's gradient, 6 runs (125 atoms): 2,302 to 2,763 s each on 4 vCPUs (Intel Xeon).", "r²SCAN relaxation of the glass in our DFT code, 6 runs (125 atoms): 139 to 656 s each on 16 vCPUs (AMD EPYC).", "levels of the glass in our DFT code, once with HSE06 and twice with dielectric-dependent PBE0, 6 runs (125 atoms): 129 to 188 s each on 16 vCPUs (AMD EPYC)."]}